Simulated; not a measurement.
{"material": "Fm-3m TiC(100) on Ia-3 AgSbF₆(100)", "family": "metals on semiconductors and insulators", "design": {"substrate": "AgSbF6", "film": "TiC", "fit": 1}, "method": "One abrupt interface between two stoichiometric slabs in vacuum, at 0 K, with the film strained to the substrate. Indices are on the axes of each space group's standard setting. Each crystal was relaxed beforehand in r²SCAN+rVV10 in VASP. The learned potential PET-MAD ranked its faces and endings, and with D3 chose the arrangement, and but for magnetic metals and some other magnets set the film's thinning and inner displacements and each slab's far face, which DFT holds as they are. r²SCAN+rVV10 in our DFT code (PAW, 480 eV, dipole correction) relaxed up to 6 Å on each side of the interface, and the same atoms of each slab alone, for up to three pairs of endings. The values are those of the pair with the highest work of separation less the cost of its two cuts, which is the potential's less what the bare slabs gain in DFT. Band edges are those of the unstrained bulk crystals in HSE06, plus any spin–orbit shift from r²SCAN in VASP, lined up by the atoms' potentials in each slab's middle, and followed to the interface along any field there.", "check_against_measurements": {"summary": "The barriers were compared with published measurements on 249 pairs, whatever face was measured and with a pair's two barriers related by its measured gap, and were 0.45 eV off for electrons and 0.53 for holes (root mean square), with the largest misses on wide gaps. Their differences between two substrates under one metal beat predicting none, though for electrons only narrowly without the gaps of over 5 eV, but those between two metals on one substrate didn't: they were 0.44 eV off against 0.38, though 70% of those measured at 0.2 eV or more had the right sign. The works were compared with those of 62 pairs, mostly from liquid drops on ceramics or glass and then raised by 28% (the median by which the solid metals' calculated surface energies exceed their liquids' measured surface tensions), and were 0.76 J/m² too high on average, most of all on nitrides, SiC and diamond, and their differences were worse than predicting none (1.04 against 0.54 J/m²). The dipole is unchecked. Where two metals' barriers were calculated to differ by 0.65 eV or more, the measured difference was typically a third of that, so a ranking of metals is the calculation's, and may not hold in real contacts. The 25 electron barriers that were calculated at 0.6 eV or less, with 1.5 eV or more for holes, were 0.5 eV too low on average. About a fifth of the library was added after this comparison: most of its magnets, ordered alloys and semimetals, every crystal of over 24 atoms, and those with Pr, Nd or a noble gas. Eleven electron barriers with those metals, seven of them Cr's, were then 0.77 eV off, or 0.43 without Cr on BN, which was 2.2 eV too low. Three more were stopped unfinished.", "properties": {"electron barrier": {"bar": "missed, with an error in a change of substrate of 0.63 eV, against a bar of 0.40 and 1.31 for predicting no change", "least_change_taken_as_resolved": "0.65 eV"}, "hole barrier": {"bar": "missed, with an error in a change of substrate of 0.80 eV, against a bar of 0.40 and 1.71 for predicting no change", "least_change_taken_as_resolved": "0.8 eV"}}, "failed": {"a barrier's change between two metals on one substrate": "an error of 0.44 eV, against a bar of 0.40 and 0.38 for predicting no change", "work of separation": "an error in a change of 1.04 J/m², against a bar of 0.45 and 0.54 for predicting no change"}}, "warnings": ["Only those faces of AgSbF₆ that have small cells were tried, so it may have one of lower energy.", "Nothing tests how far the two crystals would react in time, or whether this interface could be grown. Other faces, endings or oxygen contents can give very different values."], "caution": "Some of these results are doubtful; see the notes after them.", "substrate": {"formula": "AgSbF6", "space_group": "Ia-3", "lattice_lengths_A": [9.587, 9.587, 9.587], "face": "(100)", "cells_in_the_ending": 1, "outer_planes_before_relaxing": "Ag₂, F₄ at 1.0 Å, F₄ at 1.3 Å, F₄ at 1.8 Å (the cut goes through a plane of Ag₄, and leaves it partly filled, with Ag₂)", "on_the_relaxed_bare_face": "each element's outermost atom lies at a depth of 0.0 Å for F, 0.0 Å for Ag and 1.4 Å for Sb", "hse06_gap_eV": 3.34, "r2scan_rvv10_gap_without_spin_orbit_coupling_eV": 2.0, "spin_orbit_coupling_included": true, "bare_ionisation_energy_eV": 8.31, "bare_electron_affinity_eV": 4.97}, "film": {"formula": "TiC", "space_group": "Fm-3m", "lattice_lengths_A": [4.326, 4.326, 4.326], "face": "(100)", "cells_in_the_ending": 1, "outer_planes_before_relaxing": "TiC, TiC at 2.2 Å", "on_the_relaxed_bare_face": "each element's outermost atom lies at a depth of 0.0 Å for C and 0.1 Å for Ti", "note": "The lattice lengths are the unstrained crystal's, and the bare levels the strained film's.", "bare_work_function_eV": 4.61}, "fit": "10 cells of TiC(100) on 1 of AgSbF₆(100), with [021] along [001], in 91.9 Å² and 248 atoms; the film is strained by −0.9% and −0.9% in the plane and +0.6% along its normal", "values": {"electron_barrier_eV": 0.07, "hole_barrier_eV": 3.26, "work_of_separation_J_per_m2": 0.86, "shortest_distance_across_A": 2.23, "interface_dipole_eV": -0.43}, "standard_errors": {"electron_barrier_eV": 0.2, "hole_barrier_eV": 0.2, "interface_dipole_eV": 0.2}, "definitions": {"electron_barrier_eV": "The substrate's conduction edge less the Fermi level.", "hole_barrier_eV": "The Fermi level less the substrate's valence edge.", "work_of_separation_J_per_m2": "The energy to part the interface into two relaxed slabs, with the film still strained.", "shortest_distance_across_A": "The shortest distance between an atom of the substrate and one of the film.", "interface_dipole_eV": "How far joining raises the film's levels against the substrate's, from where a common vacuum level puts them.", "standard_errors": "Rough allowances for tied endings, a field in a slab, charge in r²SCAN's bands or a semimetal's gap on the k-mesh. They aren't statistical, and leave out the method's own error."}, "search": ["the learned potential PET-MAD, with D3's dispersion, relaxed 32 placings, and has a work of separation of 1.18 J/m² for this one", "AgSbF₆ ends, before relaxing and in one cell of its face, in Ag₂, F₄ at 1.0 Å, F₄ at 1.3 Å, F₄ at 1.8 Å (the cut goes through a plane of Ag₄, and leaves it partly filled, with Ag₂)", "TiC ends, before relaxing and in one cell of its face, in TiC, TiC at 2.2 Å"], "other_endings": [], "bonding": "shortest distance across 2.23 Å (C–Ag, the film's atom first); contacts within 1.17 times their covalent radii and 0.7 Å of both atoms' shortest: C–Ag 2.2 per nm² at 2.23–2.25 Å, Ti–F 4.4 per nm² at 2.30–2.47 Å, Ti–Ag 2.2 per nm² at 2.70 Å", "structure": {"cell_A": [[9.587, 0.0, 0.0], [0.0, 9.587, 0.0], [0.0, 0.0, 44.8]], "symbols": "Ag Ag F F F F F F F F F F F F Sb Sb Sb Sb F F F F F F F F F F F F Ag Ag Ag Ag F F F F F F F F F F F F Sb Sb Sb Sb F F F F F F F F F F F F Ag Ag Ag Ag F F F F F F F F F F F F Sb Sb Sb Sb F F F F F F F F F F F F Ag Ag Ag Ag F F F F F F F F F F F F Sb Sb Sb Sb F F F F F F F F F F F F Ag Ag Ti C Ti C Ti C Ti C Ti C Ti C Ti C Ti C Ti C Ti C Ti C Ti C Ti C Ti C Ti C Ti C Ti C Ti C Ti C Ti C Ti C Ti C Ti C Ti C Ti C Ti C Ti C Ti C Ti C Ti C Ti C Ti C Ti C Ti C Ti C Ti C Ti C Ti C Ti C Ti C Ti C Ti C Ti C Ti C Ti C Ti C Ti C Ti C Ti C Ti C Ti C Ti C Ti C Ti C Ti C Ti C Ti C Ti C Ti C Ti C", "substrate_atoms": 128, "positions_from_the_learned_potential_A": [[7.29, 6.81, 7.18], [7.08, 2.76, 7.15], [8.57, 4.52, 7.12], [3.6, 0.52, 7.19], [5.8, 5.05, 7.1], [1.2, 9.05, 7.2], [0.63, 6.43, 7.6], [9.16, 1.59, 7.42], [5.22, 7.99, 7.4], [4.16, 3.14, 7.6], [1.48, 3.79, 7.93], [3.31, 5.79, 7.94], [8.22, 8.74, 7.83], [6.16, 0.84, 7.82], [0.16, 4.93, 8.61], [4.63, 4.65, 8.61], [0.11, 0.15, 8.55], [4.69, 9.43, 8.54], [8.26, 5.94, 9.31], [6.13, 3.64, 9.29], [1.5, 1.18, 9.31], [3.3, 8.4, 9.31], [9.0, 3.46, 9.58], [0.47, 8.28, 9.73], [4.33, 1.3, 9.73], [5.38, 6.12, 9.57], [1.2, 5.43, 10.12], [5.91, 8.8, 9.88], [3.61, 4.16, 10.13], [8.48, 0.79, 9.89], [2.61, 2.21, 11.17], [2.18, 7.37, 11.17], [7.02, 7.06, 11.12], [7.35, 2.51, 11.12], [3.7, 9.0, 12.03], [8.49, 5.38, 12.03], [1.09, 0.59, 12.03], [5.89, 4.21, 12.03], [5.38, 1.44, 12.38], [4.21, 6.24, 12.38], [0.59, 3.35, 12.38], [9.0, 8.15, 12.38], [6.24, 8.49, 12.88], [8.15, 1.09, 12.88], [3.35, 3.7, 12.88], [1.44, 5.89, 12.88], [4.79, 0.0, 13.47], [0.0, 0.0, 13.47], [4.79, 4.79, 13.47], [0.0, 4.79, 13.47], [3.35, 1.09, 14.06], [1.44, 8.49, 14.06], [6.24, 5.89, 14.06], [8.15, 3.7, 14.06], [4.21, 8.15, 14.56], [5.38, 3.35, 14.56], [9.0, 6.24, 14.56], [0.59, 1.44, 14.56], [5.89, 0.59, 14.91], [1.09, 4.21, 14.91], [8.49, 9.0, 14.91], [3.7, 5.38, 14.91], [7.19, 7.19, 15.87], [7.19, 2.4, 15.87], [2.4, 2.4, 15.87], [2.4, 7.19, 15.87], [8.49, 4.21, 16.82], [3.7, 0.59, 16.82], [5.89, 5.38, 16.82], [1.09, 9.0, 16.82], [0.59, 6.24, 17.17], [9.0, 1.44, 17.17], [5.38, 8.15, 17.17], [4.21, 3.35, 17.17], [1.44, 3.7, 17.68], [3.35, 5.89, 17.68], [8.15, 8.49, 17.68], [6.24, 1.09, 17.68], [0.0, 4.79, 18.26], [4.79, 4.79, 18.26], [0.0, 0.0, 18.26], [4.79, 0.0, 18.26], [8.15, 5.89, 18.85], [6.24, 3.7, 18.85], [1.44, 1.09, 18.85], [3.35, 8.49, 18.85], [9.0, 3.35, 19.36], [0.59, 8.15, 19.36], [4.21, 1.44, 19.36], [5.38, 6.24, 19.36], [1.09, 5.38, 19.7], [5.89, 9.0, 19.7], [3.7, 4.21, 19.7], [8.49, 0.59, 19.7], [2.13, 2.63, 20.45], [2.71, 6.9, 20.43], [7.5, 7.52, 20.39], [6.89, 2.08, 20.39], [3.67, 8.54, 21.98], [8.45, 5.62, 21.45], [1.1, 1.07, 22.06], [6.0, 3.97, 21.55], [5.26, 1.17, 22.05], [3.99, 5.72, 22.2], [0.89, 3.88, 22.18], [9.13, 8.41, 22.06], [6.38, 8.39, 22.49], [7.96, 1.18, 22.48], [3.62, 3.15, 22.65], [1.24, 6.43, 22.63], [4.89, 9.31, 23.21], [9.43, 0.27, 23.24], [5.03, 4.4, 23.1], [9.39, 5.2, 23.02], [3.44, 0.7, 23.96], [1.28, 8.88, 24.04], [6.21, 5.75, 23.62], [8.18, 3.85, 23.49], [4.62, 7.79, 24.37], [5.86, 3.13, 24.24], [8.57, 6.5, 24.11], [0.07, 1.8, 24.41], [5.92, 0.47, 24.65], [0.86, 4.81, 24.61], [8.36, 9.1, 24.65], [3.87, 4.76, 24.62], [2.32, 2.73, 24.65], [2.42, 6.83, 24.67], [7.6, 1.42, 37.59], [8.56, 9.09, 37.7], [8.56, 9.09, 35.49], [7.6, 1.42, 35.51], [7.6, 1.42, 33.34], [8.56, 9.09, 33.35], [8.56, 9.1, 31.18], [7.6, 1.43, 31.18], [7.6, 1.42, 29.01], [8.56, 9.09, 29.0], [8.56, 9.09, 26.84], [7.61, 1.43, 26.86], [8.56, 4.3, 37.59], [9.52, 2.38, 37.7], [9.52, 2.38, 35.49], [8.56, 4.3, 35.51], [8.56, 4.3, 33.34], [9.52, 2.38, 33.35], [9.52, 2.39, 31.17], [8.56, 4.3, 31.17], [8.56, 4.3, 29.0], [9.52, 2.38, 28.98], [9.51, 2.36, 26.86], [8.55, 4.29, 26.83], [9.52, 7.18, 37.59], [0.89, 5.26, 37.7], [0.89, 5.26, 35.49], [9.52, 7.18, 35.51], [9.52, 7.17, 33.34], [0.89, 5.26, 33.35], [0.89, 5.26, 31.17], [9.52, 7.17, 31.18], [9.51, 7.18, 29.02], [0.89, 5.25, 28.97], [0.87, 5.27, 26.86], [9.53, 7.18, 26.86], [4.73, 2.38, 37.59], [5.69, 0.46, 37.7], [5.69, 0.46, 35.49], [4.73, 2.38, 35.51], [4.73, 2.38, 33.34], [5.69, 0.47, 33.35], [5.69, 0.47, 31.18], [4.73, 2.39, 31.18], [4.74, 2.39, 29.02], [5.69, 0.47, 29.0], [5.69, 0.48, 26.84], [4.72, 2.38, 26.86], [5.69, 5.26, 37.59], [6.65, 3.34, 37.7], [6.65, 3.34, 35.49], [5.69, 5.26, 35.51], [5.69, 5.26, 33.34], [6.65, 3.34, 33.35], [6.65, 3.34, 31.17], [5.69, 5.26, 31.17], [5.69, 5.26, 29.01], [6.64, 3.34, 28.98], [6.64, 3.34, 26.86], [5.7, 5.27, 26.84], [6.65, 8.13, 37.59], [7.6, 6.22, 37.7], [7.6, 6.22, 35.49], [6.65, 8.14, 35.51], [6.65, 8.13, 33.34], [7.61, 6.22, 33.35], [7.6, 6.22, 31.17], [6.64, 8.13, 31.18], [6.65, 8.14, 29.01], [7.6, 6.22, 28.98], [7.6, 6.22, 26.88], [6.64, 8.13, 26.86], [1.85, 3.34, 37.59], [2.81, 1.42, 37.7], [2.81, 1.42, 35.49], [1.85, 3.34, 35.51], [1.85, 3.34, 33.34], [2.81, 1.42, 33.35], [2.81, 1.43, 31.18], [1.85, 3.34, 31.16], [1.85, 3.34, 29.0], [2.81, 1.42, 29.03], [2.83, 1.38, 26.99], [1.87, 3.32, 26.79], [2.81, 6.22, 37.59], [3.77, 4.3, 37.7], [3.77, 4.3, 35.49], [2.81, 6.22, 35.51], [2.81, 6.22, 33.34], [3.77, 4.3, 33.35], [3.77, 4.31, 31.17], [2.81, 6.21, 31.16], [2.81, 6.22, 29.0], [3.77, 4.31, 28.97], [3.8, 4.3, 26.87], [2.8, 6.25, 26.8], [3.77, 9.09, 37.59], [4.73, 7.18, 37.7], [4.73, 7.17, 35.49], [3.77, 9.09, 35.51], [3.77, 9.09, 33.34], [4.73, 7.18, 33.35], [4.73, 7.17, 31.17], [3.77, 9.09, 31.18], [3.79, 9.09, 29.05], [4.73, 7.18, 28.98], [4.74, 7.21, 26.87], [3.77, 9.11, 26.89], [0.89, 0.46, 37.59], [1.85, 8.13, 37.7], [1.85, 8.13, 35.49], [0.89, 0.47, 35.51], [0.89, 0.46, 33.34], [1.85, 8.14, 33.35], [1.85, 8.13, 31.18], [0.89, 0.47, 31.18], [0.87, 0.47, 29.04], [1.85, 8.14, 29.02], [1.83, 8.18, 26.99], [0.89, 0.46, 26.9]], "relaxed_positions_A": [[7.29, 6.81, 7.18], [7.08, 2.76, 7.15], [8.57, 4.52, 7.12], [3.6, 0.52, 7.19], [5.8, 5.05, 7.1], [1.2, 9.05, 7.2], [0.63, 6.43, 7.6], [9.16, 1.59, 7.42], [5.22, 7.99, 7.4], [4.16, 3.14, 7.6], [1.48, 3.79, 7.93], [3.31, 5.79, 7.94], [8.22, 8.74, 7.83], [6.16, 0.84, 7.82], [0.16, 4.93, 8.61], [4.63, 4.65, 8.61], [0.11, 0.15, 8.55], [4.69, 9.43, 8.54], [8.26, 5.94, 9.31], [6.13, 3.64, 9.29], [1.5, 1.18, 9.31], [3.3, 8.4, 9.31], [9.0, 3.46, 9.58], [0.47, 8.28, 9.73], [4.33, 1.3, 9.73], [5.38, 6.12, 9.57], [1.2, 5.43, 10.12], [5.91, 8.8, 9.88], [3.61, 4.16, 10.13], [8.48, 0.79, 9.89], [2.61, 2.21, 11.17], [2.18, 7.37, 11.17], [7.02, 7.06, 11.12], [7.35, 2.51, 11.12], [3.7, 9.0, 12.03], [8.49, 5.38, 12.03], [1.09, 0.59, 12.03], [5.89, 4.21, 12.03], [5.38, 1.44, 12.38], [4.21, 6.24, 12.38], [0.59, 3.35, 12.38], [9.0, 8.15, 12.38], [6.24, 8.49, 12.88], [8.15, 1.09, 12.88], [3.35, 3.7, 12.88], [1.44, 5.89, 12.88], [4.79, 0.0, 13.47], [0.0, 0.0, 13.47], [4.79, 4.79, 13.47], [0.0, 4.79, 13.47], [3.35, 1.09, 14.06], [1.44, 8.49, 14.06], [6.24, 5.89, 14.06], [8.15, 3.7, 14.06], [4.21, 8.15, 14.56], [5.38, 3.35, 14.56], [9.0, 6.24, 14.56], [0.59, 1.44, 14.56], [5.89, 0.59, 14.91], [1.09, 4.21, 14.91], [8.49, 9.0, 14.91], [3.7, 5.38, 14.91], [7.19, 7.19, 15.87], [7.19, 2.4, 15.87], [2.4, 2.4, 15.87], [2.4, 7.19, 15.87], [8.49, 4.21, 16.82], [3.7, 0.59, 16.82], [5.89, 5.38, 16.82], [1.09, 9.0, 16.82], [0.59, 6.24, 17.17], [9.0, 1.44, 17.17], [5.38, 8.15, 17.17], [4.21, 3.35, 17.17], [1.44, 3.7, 17.68], [3.35, 5.89, 17.68], [8.15, 8.49, 17.68], [6.24, 1.09, 17.68], [0.0, 4.79, 18.26], [4.79, 4.79, 18.26], [0.0, 0.0, 18.26], [4.79, 0.0, 18.26], [8.15, 5.89, 18.85], [6.24, 3.7, 18.85], [1.44, 1.09, 18.85], [3.35, 8.49, 18.85], [9.0, 3.35, 19.36], [0.59, 8.15, 19.36], [4.21, 1.44, 19.36], [5.38, 6.24, 19.36], [1.09, 5.38, 19.7], [5.89, 9.0, 19.7], [3.7, 4.21, 19.7], [8.49, 0.59, 19.7], [2.22, 2.56, 20.55], [2.61, 6.99, 20.53], [7.43, 7.46, 20.49], [6.96, 2.15, 20.49], [3.72, 8.7, 21.8], [8.44, 5.53, 21.43], [1.04, 0.92, 21.86], [5.96, 4.07, 21.48], [5.29, 1.25, 22.02], [4.04, 5.85, 22.11], [0.78, 3.74, 22.11], [9.08, 8.36, 22.02], [6.35, 8.43, 22.47], [7.98, 1.15, 22.48], [3.55, 3.3, 22.53], [1.26, 6.28, 22.53], [4.87, 9.38, 23.16], [9.46, 0.21, 23.19], [4.99, 4.48, 23.04], [9.39, 5.11, 23.01], [3.4, 0.8, 23.82], [1.33, 8.8, 23.88], [6.23, 5.77, 23.58], [8.13, 3.83, 23.5], [4.45, 7.85, 24.21], [5.74, 3.1, 24.07], [8.64, 6.5, 24.01], [0.25, 1.75, 24.27], [5.87, 0.46, 24.63], [0.86, 4.71, 24.57], [8.42, 9.11, 24.64], [3.87, 4.86, 24.57], [2.41, 2.75, 24.77], [2.33, 6.82, 24.78], [7.61, 1.42, 37.67], [8.57, 9.09, 37.78], [8.57, 9.09, 35.58], [7.61, 1.42, 35.59], [7.61, 1.42, 33.42], [8.57, 9.09, 33.43], [8.56, 9.09, 31.26], [7.61, 1.42, 31.25], [7.61, 1.42, 29.1], [8.56, 9.09, 29.07], [8.57, 9.09, 26.93], [7.62, 1.43, 26.9], [8.57, 4.3, 37.67], [9.53, 2.38, 37.78], [9.53, 2.38, 35.58], [8.57, 4.3, 35.59], [8.57, 4.3, 33.42], [9.53, 2.38, 33.43], [9.52, 2.38, 31.26], [8.57, 4.3, 31.24], [8.57, 4.3, 29.1], [9.53, 2.38, 29.07], [9.52, 2.37, 26.98], [8.56, 4.29, 26.9], [9.53, 7.18, 37.67], [0.9, 5.26, 37.78], [0.9, 5.26, 35.58], [9.53, 7.18, 35.59], [9.53, 7.17, 33.42], [0.9, 5.26, 33.43], [0.9, 5.26, 31.26], [9.53, 7.17, 31.25], [9.52, 7.18, 29.11], [0.9, 5.25, 29.06], [0.87, 5.26, 26.96], [9.53, 7.18, 26.9], [4.73, 2.38, 37.67], [5.69, 0.46, 37.78], [5.69, 0.46, 35.58], [4.73, 2.38, 35.59], [4.73, 2.38, 33.42], [5.69, 0.47, 33.43], [5.7, 0.46, 31.26], [4.73, 2.38, 31.25], [4.74, 2.38, 29.11], [5.7, 0.47, 29.07], [5.7, 0.47, 26.93], [4.73, 2.38, 26.9], [5.69, 5.26, 37.67], [6.65, 3.34, 37.78], [6.65, 3.34, 35.58], [5.69, 5.26, 35.59], [5.69, 5.26, 33.42], [6.65, 3.34, 33.43], [6.65, 3.34, 31.26], [5.69, 5.26, 31.25], [5.69, 5.26, 29.1], [6.65, 3.34, 29.07], [6.66, 3.34, 26.97], [5.7, 5.26, 26.9], [6.65, 8.13, 37.67], [7.61, 6.22, 37.78], [7.61, 6.22, 35.58], [6.65, 8.13, 35.59], [6.65, 8.13, 33.42], [7.61, 6.22, 33.43], [7.61, 6.22, 31.26], [6.65, 8.13, 31.25], [6.66, 8.14, 29.1], [7.61, 6.22, 29.07], [7.6, 6.22, 26.98], [6.65, 8.12, 26.9], [1.86, 3.34, 37.67], [2.82, 1.42, 37.78], [2.81, 1.42, 35.58], [1.86, 3.34, 35.59], [1.86, 3.34, 33.42], [2.82, 1.42, 33.43], [2.82, 1.42, 31.27], [1.86, 3.34, 31.24], [1.86, 3.34, 29.11], [2.82, 1.42, 29.1], [2.83, 1.38, 27.06], [1.87, 3.32, 26.87], [2.81, 6.22, 37.67], [3.77, 4.3, 37.78], [3.77, 4.3, 35.58], [2.82, 6.22, 35.59], [2.81, 6.22, 33.42], [3.78, 4.3, 33.43], [3.78, 4.3, 31.26], [2.82, 6.21, 31.24], [2.81, 6.21, 29.11], [3.77, 4.3, 29.06], [3.8, 4.29, 26.97], [2.81, 6.23, 26.88], [3.77, 9.09, 37.67], [4.73, 7.18, 37.78], [4.73, 7.17, 35.58], [3.77, 9.09, 35.59], [3.77, 9.09, 33.42], [4.73, 7.18, 33.43], [4.74, 7.17, 31.26], [3.78, 9.09, 31.25], [3.79, 9.09, 29.13], [4.73, 7.18, 29.07], [4.74, 7.19, 26.99], [3.77, 9.1, 26.93], [0.9, 0.46, 37.67], [1.86, 8.13, 37.78], [1.86, 8.13, 35.58], [0.9, 0.46, 35.59], [0.9, 0.46, 33.42], [1.86, 8.14, 33.43], [1.86, 8.13, 31.27], [0.9, 0.46, 31.25], [0.88, 0.47, 29.13], [1.85, 8.13, 29.1], [1.84, 8.17, 27.06], [0.9, 0.45, 26.93]], "largest_force_eV_per_A": 0.042}, "notes_on_the_results": {"known_limit": "Against measurements of liquid metals on crystals with a gap, this method's works of separation did worse than predicting no change. They are those of ideal, clean faces, and can be many times the measured ones, above all on diamond, SiC and nitrides. ", "warnings": ["AgSbF₆'s bare levels, and so the dipole, are those of its partly filled plane, and may be far from a real surface's. So may the line-up, where the crystals hardly bond.", "The Fermi level has reached r²SCAN's own conduction band, whose carriers hold it back, so the barriers are less sure. The edges are read just behind the relaxed atoms.", "AgSbF₆ relaxed to a volume 6% under that of the measured structure from which it started."]}, "run_times": ["structure search with the learned potential PET-MAD and D3 (248 atoms): 670 s on 16 vCPUs (AMD EPYC).", "r²SCAN+rVV10 potentials and edges of a bulk crystal in our DFT code (32 atoms): 9 s on 16 vCPUs (AMD EPYC).", "HSE06 band edges of a bulk crystal in our DFT code (32 atoms): 10 s on 60 vCPUs (AMD EPYC).", "r²SCAN+rVV10 relaxation of a slab in our DFT code, 3 runs (120 to 248 atoms): 126 to 694 s each on 16 vCPUs (Intel Xeon).", "r²SCAN+rVV10 single point of a slab in our DFT code (248 atoms): 297 s on 60 vCPUs (Intel Xeon).", "r²SCAN+rVV10 single point of a slab in our DFT code, 2 runs (120 to 128 atoms): 134 to 181 s each on 16 vCPUs (AMD EPYC, Intel Xeon)."]}